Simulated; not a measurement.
{"formula": "NaLiMoCl6", "space_group": "P-31c", "property": "effective masses", "method": {"name": "r²SCAN+U without spin–orbit coupling or phonons, as the bare bands' conductivity masses, averaged over each edge's carriers at 300 K", "program": "The DFT code and BoltzTraP2 26.3.1", "known_error": "We have no test on magnets, whose masses depend strongly on the functional and the U."}, "notes": ["A carrier's mass is the harmonic mean over directions.", "The distance to the next band is the least at one k-point, among the states within 0.1 eV of the edge.", "A density-of-states mass is that of one band with both spins which would hold as many carriers.", "The moments are held in their order, which a real crystal may have lost at 300 K. Another order, even of nearly the same energy, can halve or double a heavy mass.", "These masses can depend strongly on the U, and with the same U two codes differed by a quarter in one of our tests. Real carriers in such a crystal may hop as small polarons, which are left out.", "The remaining notes are on the crystal's structure and ground state.", "The gap in r²SCAN+U may be too narrow, but a U on Mo or W can also open a gap in a crystal that is really a metal.", "r²SCAN+U can choose the wrong magnetic order, or give one to a crystal that really has none."], "caution": "The crystal's structure or ground state is in some doubt; see the notes after the results.", "structure": {"cell": {"a": 6.388, "c": 12.048}, "sites": [["Na", "2b", 0, 0, 0], ["Li", "2c", "1/3", "2/3", 0.25], ["Mo", "2d", "2/3", "1/3", 0.25], ["Cl", "12i", 0.0182, 0.3661, 0.6356]], "relaxed_in": "r²SCAN+U (U = 2.7 eV on Mo)", "starting_structure": "a calculated one from the Alexandria database"}, "values": {"electron_mass_mₑ": 2.3, "electron_masses_by_direction_mₑ": {"in the ab plane": 2.5, "along c": 2.0}, "electron_density_of_states_mass_mₑ": 1.2, "effective_density_of_conduction_states_at_300_K_per_cm3": 3.5e+19, "conduction_bottom_at": "Γ", "distance_to_the_next_conduction_band_of_its_spin_eV": 0.05, "distance_to_the_conduction_bottom_of_the_other_spin_eV": 1.32, "hole_mass_mₑ": 2.8, "hole_masses_by_direction_mₑ": {"in the ab plane": 2.6, "along c": 3.2}, "hole_density_of_states_mass_mₑ": 3.1, "effective_density_of_valence_states_at_300_K_per_cm3": 1.4e+20, "valence_top_at": "M", "distance_to_the_next_valence_band_of_its_spin_eV": 0.0, "distance_to_the_valence_top_of_the_other_spin_eV": 0.75}, "ground_state": {"method": "r²SCAN+U", "program": "dft", "energy_above_hull_meV_per_atom": 9, "magnetic_order": "ferromagnetic", "kind_of_order_is_decided_in_this_method": false}, "notes_on_the_results": {"notes": ["The remaining notes are on the crystal's structure and ground state.", "The magnetic order is undecided, since the lowest states are too close to rank with confidence.", "The gap depends on the order: in r²SCAN+U and on the same k-points, another state, with opposed spins and no net moment, has a gap that is 0.27 eV wider."]}, "run_times": {"this_property": ["r²SCAN+U single point with band energies, 5 runs (18 atoms, 108 k-points, spin-polarised): from 13 s (bands at 3 k-points) to 41 s (bands at 320 k-points) on 16 vCPUs, summing to 2.3 min.", "BoltzTraP2, band interpolation and Boltzmann transport (18 atoms, 6 bands, 140 irreducible k-points): 3 s on 4 vCPUs (Intel Xeon).", "Together these used 37 vCPU-minutes."]}}